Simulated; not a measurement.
{"material": "amorphous La₅₃Si₂₆Al₂₁ oxide", "nominal_atomic_percent": {"Al": 7.98, "La": 20.15, "O": 61.98, "Si": 9.89}, "how_its_cells_were_made": "The learned potential PET-MAD-S 1.6 cooled 6 melts of about 100 atoms (starting temperature 3800 to 4300 K) at 84 to 95 K/ps, with its pressure corrected to DFT's, to 45% of their starting temperature, and then to 300 K in a few ps. VASP, in r²SCAN+rVV10 without spin, then relaxed each glass's atoms and volume at 0 K. Springs kept the hot anions from pairing. So fast a quench leaves more disorder than a real glass has, and the composition may really crystallise or unmix.", "cell": "Number 2 of 6. One cell's values scatter about the glass's.", "atoms_in_the_cell": {"Al": 8, "La": 20, "O": 62, "Si": 10}, "structure": {"method": "A learned potential's quench, last relaxed in r²SCAN+rVV10 by our DFT code.", "cubic_cell_side_angstrom": 11.376, "positions_angstrom": {"Al": [[9.05, 2.69, 4.5], [2.01, 8.42, 11.26], [4.84, 9.86, 10.19], [5.94, 10.43, 4.34], [0.07, 2.14, 6.16], [10.53, 7.76, 3.62], [9.08, 3.38, 7.36], [9.24, 6.13, 1.17]], "La": [[2.05, 4.37, 7.89], [9.9, 10.98, 11.04], [3.22, 8.25, 7.97], [6.19, 5.24, 8.4], [3.61, 8.45, 3.0], [5.51, 5.3, 0.85], [0.7, 1.9, 2.19], [7.31, 7.8, 3.07], [6.04, 2.15, 5.12], [6.55, 8.84, 6.86], [8.09, 2.65, 1.44], [4.53, 5.74, 5.22], [1.08, 5.72, 2.05], [9.45, 11.01, 4.67], [10.82, 3.26, 10.47], [7.65, 8.2, 10.19], [9.95, 7.16, 7.24], [7.21, 1.29, 9.39], [2.63, 11.07, 5.45], [1.93, 0.34, 9.8]], "O": [[10.12, 7.83, 9.58], [3.13, 9.43, 10.35], [2.67, 7.42, 1.15], [10.14, 6.33, 2.69], [10.76, 2.86, 7.61], [1.52, 3.15, 5.94], [3.77, 4.61, 10.68], [5.43, 8.78, 4.62], [9.13, 4.95, 6.49], [1.71, 3.9, 3.36], [10.34, 3.2, 1.47], [0.83, 9.64, 0.44], [7.96, 3.51, 8.66], [0.43, 1.16, 11.29], [10.21, 9.61, 6.83], [6.45, 10.09, 2.68], [4.71, 0.11, 9.48], [8.4, 4.25, 4.05], [7.81, 7.2, 8.0], [3.41, 2.19, 0.45], [11.37, 7.24, 5.1], [11.1, 11.24, 8.93], [8.12, 1.54, 3.57], [3.01, 1.02, 7.63], [2.4, 6.53, 4.03], [1.46, 3.95, 0.56], [1.96, 6.55, 6.68], [5.26, 6.61, 2.82], [4.98, 7.17, 6.92], [5.13, 0.5, 1.29], [5.85, 9.65, 0.22], [2.18, 1.51, 4.09], [5.48, 8.78, 9.03], [10.96, 10.99, 2.4], [9.11, 1.8, 10.68], [4.13, 4.71, 7.48], [2.2, 10.38, 2.66], [1.46, 9.87, 7.67], [5.46, 3.06, 2.13], [7.3, 10.69, 5.39], [7.87, 6.76, 5.1], [4.41, 10.3, 7.08], [6.27, 6.3, 10.4], [1.31, 7.3, 10.1], [6.04, 2.49, 11.11], [6.54, 4.59, 5.85], [10.66, 5.94, 0.04], [4.77, 0.3, 4.52], [5.72, 1.31, 7.36], [0.49, 8.43, 2.73], [8.11, 10.52, 9.56], [0.21, 0.36, 6.32], [7.92, 4.99, 1.13], [8.43, 7.7, 0.98], [2.37, 8.71, 5.27], [8.45, 2.29, 6.12], [9.27, 8.89, 3.91], [1.96, 2.84, 9.71], [11.22, 5.53, 8.88], [7.75, 0.13, 0.85], [10.7, 2.15, 4.55], [3.94, 3.45, 4.85]], "Si": [[11.17, 6.68, 10.02], [4.48, 0.38, 7.84], [0.76, 9.91, 2.09], [11.36, 10.54, 7.5], [7.98, 5.17, 5.33], [5.0, 2.08, 0.92], [2.41, 3.04, 4.53], [1.62, 7.27, 5.27], [6.37, 10.82, 1.24], [2.71, 3.47, 11.02]]}}, "density": {"method": "The volume that VASP's r²SCAN+rVV10 gave after the learned potential's quench.", "known_error": "It was 4% from the measured density (root mean square) in 45 oxide glasses and dense films.", "g_per_cm3": 4.81}, "thermal_conductivity": {"method": "Calculated by the harmonic theory of Allen and Feldman, in r²SCAN+rVV10 without spin, by our plane-wave PAW DFT code. That relaxed the cell's atoms again at its volume, to 0.003 eV/Å, and found its force constants by perturbation theory, at 500 eV and Γ. They were interpolated to 4×4×4 wavevectors, with the long-ranged forces of the Born charges. A mode's diffusivity sums its couplings to the others by the heat flux, and we gave that sum's delta function a Gaussian's standard deviation of 1.1 meV, which is four spacings of the lower half of the modes. The modes have Bose–Einstein statistics, and the structure is frozen at every temperature. Anharmonicity, the long free paths of sound waves, any electrons' heat and a film's interfaces are left out.", "known_error": "It usually reads low, and it failed its check on films. For about 55 bulk oxide glasses at room temperature, it gave a median 0.8 of the measured value, and 0.65 to 1.1 for eight in ten. About a quarter of those were measured as diffusivities, which we multiplied by our own heat capacities. For 19 oxide and nitride films the median was 0.8 too, but that range was 0.5 to 1.6, and it predicted the changes between one laboratory's films no better than assuming none. In–Zn and In–Ga–Zn oxides read 0.45 to 0.75, and no oxide of Hf or Zr could be checked. Other temperatures are nearly unchecked, and the cold values can be much lower still, as Si₃N₄'s was at 100 K.", "cautions": ["Some of these results are doubtful; see the notes after them."], "at_300_k_w_per_m_k": 0.674, "along_x_y_and_z_at_300_k_w_per_m_k": [0.688, 0.6, 0.734], "by_temperature_w_per_m_k": {"100 K": 0.388, "150 K": 0.504, "200 K": 0.582, "250 K": 0.636, "300 K": 0.674, "400 K": 0.722, "500 K": 0.75, "600 K": 0.767}, "notes_on_the_results": {"cautions": ["In this cell, some interpolated modes away from Γ are imaginary, and are left out."]}}, "dielectric_response": {"method": "Perturbation theory in r²SCAN+rVV10 by our DFT code, on a shifted 2×2×2 mesh, with the ions' part from the harmonic modes at Γ. One soft mode can dominate that part in a cell.", "known_error": "These weren't themselves checked against measurements. In 356 oxide cells both constants were a median 2% above those of a method in VASP, whose static constant erred by about 25% against measured oxides. That one was 1.6 to 1.8 times too high for five of nine films with much La or Zr, and only 0.4 to 0.6 of the four highest measured constants, those of Nb₂O₅, SrTa₂O₆, LaLuO₃ and a bismuth borate.", "electronic_dielectric_constant": 3.39, "static_dielectric_constant": 15.8, "mean_born_charges_e": {"Al": 2.61, "La": 4.0, "O": -2.13, "Si": 3.12}}, "run_times": ["r²SCAN+rVV10 relaxation, perturbation theory with a field and Allen–Feldman sums in our DFT code (100 atoms): 573 s on 16 vCPUs (AMD EPYC)."]}